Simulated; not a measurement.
{"formula": "YPO4", "space_group": "I4_1/amd", "property": "point defect", "of": {"defect": "Hf on Y's site"}, "method": {"name": "HSE06 supercell at one k-point, with the atoms held where r²SCAN left them after a search in PBEsol, and corrected for its size", "program": "VASP 6.6.1, with our DFT code for the band gap and the permittivities, and pydefect 0.10.1 for the correction", "known_error": "Twenty donors' levels were 0.13 eV from measured ones on average, but the eight deeper than 0.1 eV were 0.3 off and the worst 1.2."}, "notes": ["Charges from +1 to −1 were calculated, in a supercell of 72 atoms whose images lie 9.8 Å apart. There, at one mean-value k-point, away from Γ, VASP relaxed twelve defect structures with PBEsol, and then, with r²SCAN, the best at each charge that the defect held. A relaxation stops, often at its first step in the second functional, once it is predicted to gain under 4 meV more in the first or 8 meV in the second, and that gain is counted. One that runs out of steps may have up to 50 meV left. The size correction (after Kumagai and Oba) uses a static permittivity of 8.2 to 9.3 by axis.", "Where Hf has a partly filled d or f shell, its levels are less sure, since its structures and spins come from semilocal functionals, and a hybrid too can misplace such a shell.", "Each charge's spin was chosen at a k-point that splits degenerate levels, and in PBEsol unless another came close there, so a higher one may be the true one. Only the nearest neighbours are listed, so longer bonds may be left out.", "The remaining notes are on the crystal's structure and ground state.", "The gap in r²SCAN is typically 20 to 30% too narrow, by our tests."], "caution": "Some of these results are doubtful; see the notes after them.", "values": {"host_band_gap_eV": 7.82, "stable_charges": [1, 0, -1], "transition_levels": [{"charges": "+1/0", "above_valence_band_eV": 5.85, "below_conduction_band_eV": 1.97}, {"charges": "0/-1", "above_valence_band_eV": 7.5, "below_conduction_band_eV": 0.33}]}, "structure": {"origin_choice": 2, "cell": {"a": 6.904, "c": 6.026}, "sites": [["Y", "4a", 0, 0.75, 0.125], ["P", "4b", 0, 0.25, 0.375], ["O", "16h", 0, 0.0754, 0.2157]], "relaxed_in": "r²SCAN", "starting_structure": "a measured one from the Crystallography Open Database"}, "ground_state": {"method": "r²SCAN", "program": "our DFT code", "energy_above_hull_meV_per_atom": 0, "magnetic_order": "none"}, "notes_on_the_results": {"notes": ["VASP then ran HSE06 on three of the defect's structures and on the perfect cell, with the atoms held. Those are the states that were stable in r²SCAN or might become so, with any other spin that lay lowest in PBEsol but that neither of the two could hold, and the hybrid hasn't tested any other charge. The valence-band top is the perfect cell's highest level, moved by r²SCAN's step from its k-point to the true top, and the gap of 7.8 eV is HSE06's by our DFT code.", "As the Fermi level rises through the gap, the defect's charge goes from +1 to 0, then −1. (+1/0) lies 5.85 eV above the valence-band top and 1.97 eV below the conduction-band bottom. (0/−1) lies 7.50 eV above the valence-band top and 0.33 eV below the conduction-band bottom.", "Counting from the valence-band top, the study from r²SCAN's energies, in the same gap, has (+1/0) at 5.95 eV; (0/−1) at 7.42 eV.", "At a charge of +1, it has 8 O at 2.19 to 2.25 Å, where Y had 8 O at 2.31 to 2.38 Å. At a charge of 0, with one unpaired electron and 96% of the atoms' spin on one Hf, it has 8 O at 2.27 to 2.30 Å, where Y had 8 O at 2.31 to 2.38 Å. At a charge of −1, with two unpaired electrons and 72% of the atoms' spin on one Hf, it has 7 O at 2.18 to 2.50 Å, where Y had 8 O at 2.31 to 2.38 Å (of which 1 O is now 2.74 Å away), and lies 0.4 Å off the site.", "In the study in r²SCAN, the last electron at a charge of −1 is bound hardly more deeply, if at all, than one that traps itself in the perfect crystal, which gains 0.53 eV with its self-interaction avoided. So it may belong or pass to the host, and that charge may not be stable. HSE06 often makes so wide a gap too narrow, by a few tenths of an eV or, in the widest, by over 2 eV, so levels may lie further from one edge or both than is given, and one just inside the true gap may be missed.", "The remaining notes are on the crystal's structure and ground state.", "Learned potentials relaxed some other structures of this formula and put them higher, and DFT didn't calculate them, so one may still be lower."]}, "run_times": {"this_property": ["Our DFT code, r²SCAN single point (12 atoms, 4×4×4 k-mesh): 6 s on 4 vCPUs (AMD EPYC).", "Our DFT code, HSE06 single point with band energies (12 atoms, 32 k-points, bands at 3 k-points): 19 s on 16 vCPUs (AMD EPYC).", "Our DFT code, r²SCAN single point with band energies (12 atoms, 5×5×5 k-mesh, bands at 4 k-points): 7 s on 4 vCPUs (AMD EPYC).", "Our DFT code, r²SCAN DFPT Γ-point phonons, permittivity and Born charges with their ground state (12 atoms, 4×4×4 k-mesh, further k-points of its own for the field's response): 24 s on 16 vCPUs (Intel Xeon).", "pydefect, finite-size charge corrections, 13 runs: 2 to 3 s each on 4 vCPUs (AMD EPYC), summing to 34 s.", "Its runs, timed or not, include those on the perfect crystal, and the semilocal search for the defect's structures."]}}